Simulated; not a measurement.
{"formula": "ZrNiRhCu", "space_group": "Pmmm", "property": "plasma frequency and Fermi velocity", "method": {"name": "r²SCAN", "program": "The DFT code and BoltzTraP2 26.3.1", "known_error": "In our tests on 28 metals, its plasma frequencies missed the measured ones by 13% in the median and were mostly too high, most of all in the magnets Fe and FeSn, at 1.7 and 2.6 times the measured."}, "notes": ["BoltzTraP2 interpolated the bands from 546 irreducible k-points. The sums over the Fermi surface are at 300 K, without spin–orbit coupling. The plasma frequency is Drude's, unscreened. All electrons are taken to have one mean free path λ, which isn't calculated. Correlations that make electrons heavier are left out."], "structure": {"cell": {"a": 3.615, "b": 3.892, "c": 3.984}, "sites": [["Zr", "1a", 0, 0, 0], ["Ni", "1d", 0.5, 0, 0.5], ["Rh", "1f", 0.5, 0.5, 0], ["Cu", "1g", 0, 0.5, 0.5]], "relaxed_in": "r²SCAN", "starting_structure": "a calculated one from the Alexandria database"}, "values": {"plasma_frequency_eV": 2.72, "rms_fermi_velocity_1e5_m_per_s": 4.19, "resistivity_times_mean_free_path_1e-16_ohm_m2": 37.0, "lowest_plasma_frequency_eV": 2.58, "highest_plasma_frequency_eV": 2.84, "resistivity_times_mean_free_path_along_best_axis_1e-16_ohm_m2": 35.0, "resistivity_times_mean_free_path_along_worst_axis_1e-16_ohm_m2": 40.7}, "ground_state": {"method": "r²SCAN", "program": "dft", "energy_above_hull_meV_per_atom": 19, "magnetic_order": "none"}, "notes_on_the_results": {"notes": ["The plasma frequency is 2.84 eV along b, 2.72 along c and 2.58 along a, with a root mean square of 2.72. On their own k-mesh, these sums have 0.23 states per eV and atom at the Fermi level.", "The resistivity times λ is 35.0 × 10⁻¹⁶ Ω m² along a, 36.0 along b and 40.7 along c, with a harmonic mean of 37.0."]}, "run_times": {"this_property": ["r²SCAN single point with band energies, 3 runs (4 atoms, 784 k-points): from 12 s (bands at 220 k-points) to 15 s (bands at 546 k-points) on 4 vCPUs (AMD EPYC), summing to 41 s.", "BoltzTraP2, band interpolation and Boltzmann transport, 2 runs (4 atoms, 4 bands): 11 s (220 irreducible k-points) and 11 s (546 irreducible k-points) on 4 vCPUs (AMD EPYC).", "Together these used 4.2 vCPU-minutes."]}}